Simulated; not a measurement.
{"formula": "LiTlCdO3", "space_group": "P2_1/m", "property": "effective masses", "method": {"name": "r²SCAN without spin–orbit coupling or phonons, as the bare bands' conductivity masses, averaged over each edge's carriers at 300 K", "program": "The DFT code and BoltzTraP2 26.3.1"}, "notes": ["A carrier's mass is the harmonic mean over directions.", "The distance to the next band is the least at one k-point, among the states within 0.1 eV of the edge.", "The remaining notes are on the crystal's structure and ground state.", "The gap of an oxide of Zn, Cd, In or tetravalent Sn in r²SCAN is often half the real one."], "caution": "Some of these results are doubtful; see the notes after them.", "values": {"electron_mass_mₑ": 0.25, "electron_masses_by_direction_mₑ": {"at 10° from the normal to the ab plane": 0.22, "at 10° from a": 0.26, "along b": 0.27}, "electron_density_of_states_mass_mₑ": 0.24, "effective_density_of_conduction_states_at_300_K_per_cm3": 2.9e+18, "conduction_bottom_at": "Γ", "distance_to_the_next_conduction_band_eV": 2.13, "hole_mass_mₑ": 1.7, "hole_masses_by_direction_mₑ": {"at 15° from [101]": 1.1, "along b": 1.9, "along [10−1]": 2.6}, "hole_density_of_states_mass_mₑ": 4.3, "effective_density_of_valence_states_at_300_K_per_cm3": 2.3e+20, "valence_top_at": "Γ", "distance_to_the_next_valence_band_eV": 0.0}, "structure": {"cell": {"a": 5.855, "b": 3.286, "c": 7.733, "beta": 91.4}, "sites": [["Li", "2e", 0.1936, 0.25, 0.0052], ["Tl", "2e", 0.5827, 0.25, 0.3012], ["Cd", "2e", 0.9214, 0.25, 0.6767], ["O", "2e", 0.2594, 0.25, 0.5095], ["O", "2e", 0.6023, 0.25, 0.832], ["O", "2e", 0.9102, 0.25, 0.1583]], "relaxed_in": "r²SCAN", "starting_structure": "a calculated one from the Alexandria database"}, "ground_state": {"method": "r²SCAN", "program": "dft", "energy_above_hull_meV_per_atom": 48, "magnetic_order": "none"}, "notes_on_the_results": {"notes": ["The gap of these bands, 0.67 eV, is well under HSE06's with spin–orbit coupling, 1.45, so a light band's mass is probably too light."], "on_the_method": {"known_error": "These bands' gap is far from HSE06's, which our tests don't cover, and a light band's mass can then be off by a factor of two or more."}}, "run_times": {"this_property": ["r²SCAN single point with band energies, 5 runs (12 atoms, 144 k-points): from 10 s (bands at 105 k-points) to 17 s (bands at 320 k-points) on 16 vCPUs (Intel Xeon), summing to 64 s.", "BoltzTraP2, band interpolation and Boltzmann transport (12 atoms, 7 bands, 622 irreducible k-points): 8 s on 4 vCPUs (AMD EPYC).", "Together these used 18 vCPU-minutes."]}}